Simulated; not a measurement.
{"formula": "Zr5TiIn4", "space_group": "P4/mmm", "property": "relaxed structure and formation energy", "method": {"name": "r²SCAN", "program": "dft", "known_error": "On alloys and other crystals with few anions or none in our tests, it missed measured formation enthalpies by 0.05 eV per atom and volumes by 1.5% on average. Its competing phases and elements may have used any of our builds. Put on one zero, their energies agreed within 0.13 meV per atom in nine of ten, but about one magnetic run in fifty ended in another state."}, "notes": ["A learned potential took the relaxation's first steps, and DFT finished it. No distortion of lower symmetry was looked for, except any that an order of spins or orbitals brings, so the crystal may be unstable against one.", "The hull is built from a list of measured and predicted phases of these elements, in the same method. Most of those were relaxed by a learned potential and then loosely by DFT, which in a few left the potential's cell as it was.", "In our tests the cohesive energies of 22 transition metals missed by 0.4 eV per atom on average, and a compound carries its elements' errors in proportion.", "The states at the Fermi level are averaged over about 0.1 eV.", "A label such as Zr1 counts that element's sites, in the structure's order.", "The formation energy is relative to ω-Zr (lower in r²SCAN than its usual form), ω-Ti (lower in r²SCAN than its usual form) and tetragonal In.", "Our list of phases has no other structure of this formula, so none was compared."], "structure": {"cell": {"a": 3.13, "c": 22.194}, "sites": [["Zr", "1a", 0, 0, 0], ["Zr", "2g", 0, 0, 0.2005], ["Zr", "2g", 0, 0, 0.4063], ["Ti", "1d", 0.5, 0.5, 0.5], ["In", "2h", 0.5, 0.5, 0.1004], ["In", "2h", 0.5, 0.5, 0.3011]], "relaxed_in": "r²SCAN", "before_relaxation": {"source": "a calculated one from the Alexandria database", "space_group": "P4/mmm", "cell": {"a": 3.131, "c": 22.306}, "sites": [["Zr", "1a", 0, 0, 0], ["Zr", "2g", 0, 0, 0.2007], ["Zr", "2g", 0, 0, 0.4065], ["Ti", "1d", 0.5, 0.5, 0.5], ["In", "2h", 0.5, 0.5, 0.1004], ["In", "2h", 0.5, 0.5, 0.3016]]}}, "values": {"formation_energy_eV_per_atom": -0.332, "energy_above_hull_meV_per_atom": 39, "cohesive_energy_eV_per_atom": 4.61, "band_gap_eV": 0.0, "states_at_fermi_level_per_eV_per_atom": 0.87, "unenhanced_sommerfeld_coefficient_mJ_per_K2_per_mol_of_atoms": 2.05, "density_g_per_cm3": 7.36, "volume_Å3_per_atom": 21.74, "magnetic_order": "none", "dimensions_of_bonding": 3, "is_polar": false, "nearest_neighbours_Å": {"Zr–Ti": 3.04, "In–In": 3.13, "Zr–Zr": 3.13}, "neighbours": {"Zr1": "4 Zr at 3.13 Å and 8 In at 3.14 Å [cuboctahedron]", "Zr2": "4 Zr at 3.13 Å and 8 In at 3.14 Å [cuboctahedron]", "Zr3": "4 Ti at 3.04 Å, 4 Zr at 3.13 Å and 4 In at 3.22 Å [cuboctahedron]", "Ti": "8 Zr at 3.04 Å and 4 Ti at 3.13 Å [cuboctahedron]", "In1": "4 In at 3.13 Å and 8 Zr at 3.14 Å [cuboctahedron]", "In2": "4 In at 3.13 Å and 8 Zr (4 at 3.14 and 4 at 3.22 Å) [cuboctahedron]"}, "lowest_mixture_of_other_formulas": [{"formula": "Zr5In3", "space_group": "I4/mcm", "share_of_atoms": 0.533, "formation_energy_eV_per_atom": -0.375, "structure_is_by_analogy": true}, {"formula": "ZrIn", "space_group": "P4/mmm", "share_of_atoms": 0.333, "formation_energy_eV_per_atom": -0.434, "structure_is_from": "the Materials Project"}, {"formula": "Ti3In", "space_group": "I4/mmm", "share_of_atoms": 0.133, "formation_energy_eV_per_atom": -0.197, "structure_is_from": "the Materials Project"}], "energy_above_that_mixture_meV_per_atom": 39}, "notes_on_the_results": {"notes": ["No lower state came from starting with parallel or opposed spins."]}, "run_times": {"relaxation_and_ground_state": ["The learned potential PET-MAD, first guess at the structure, which DFT may not use (10 atoms): 12 s on 4 vCPUs (AMD EPYC).", "r²SCAN single point, 12 runs (10 atoms): from 10 s (144 k-points, light settings) to 31 s (144 k-points, spin-polarised, light settings) on 4 vCPUs (AMD EPYC), summing to 4.0 min.", "r²SCAN single point, 2 runs (20 atoms, spin-polarised, light settings): 13 s (72 k-points) and 19 s (81 k-points) on 16 vCPUs (AMD EPYC).", "r²SCAN relaxation (10 atoms, 196 k-points, 4 steps): 10 s on 16 vCPUs (AMD EPYC).", "r²SCAN single point with band energies (10 atoms, 196 k-points, bands at 120 k-points): 10 s on 16 vCPUs (AMD EPYC).", "Together these used 31 vCPU-minutes."]}}